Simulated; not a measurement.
{"formula": "AgZn2WO6", "space_group": "P1", "property": "orbital make-up of the electronic states", "method": {"name": "r²SCAN, with Löwdin's projections of the states", "program": "our DFT code", "known_error": "In our tests on 61 crystals, our DFT code and VASP agreed within 0.05 eV on a centre and 1 point on a share nine times in ten, but another choice of orbitals often changes a share by 10 to 60% of itself, and typically moves a centre by 0.1 eV, or by 0.3 for an early metal's d and 0.7 for a metal's p."}, "notes": ["Our DFT code projects the states on free atoms' orbitals, made orthogonal by Löwdin's method, and our own script averages over energy, so counts and shares are approximate.", "A shell's centre is the mean energy of the middle 80% of its filled states, over all its element's atoms, and its marks are the means around their 10% and 90% points. Its count includes its share of the bonds, so a formally empty shell has one too.", "What a shell has below the lowest energy that is counted, as in the 2s bands of N, O and F, is left out, so its count can be short.", "In our tests against measurement (in arXiv:1505.05245 and arXiv:2007.11150), r²SCAN put the d states of Zn and Cd 1.6 to 3.2 eV too high.", "Energies are from the valence-band top, and states are counted down to −12 eV, or −17 for Zn 3d. A shell may have gaps between its marks, so its centre is a mean and needn't be a level. Weight in a distant band can pull a mark far out, and the centre too.", "The shares of the highest filled and the lowest empty state are means over any states that are degenerate with them. Those within 0.3 eV can differ, since a flatter band nearby can outweigh that state.", "The rest of the states lies in shells that aren't named, such as most elements' outer s, or in no orbital, as between the atoms. Most metals' empty p shells aren't projected on, so their neighbours' counts and shares take in part of that weight.", "These states are calculated without spin–orbit coupling, which would split W 5d.", "The remaining notes are on the crystal's structure and ground state.", "r²SCAN can choose the wrong magnetic order, or give one to a crystal that really has none."], "caution": "The crystal's structure or ground state is in some doubt; see the notes after the results.", "values": {"filled_shells": {"Ag 4d": {"electrons_per_atom": 9.4, "centre_eV": -3.32, "lower_mark_eV": -5.6, "upper_mark_eV": -1.6}, "Zn 3d": {"electrons_per_atom": 9.9, "centre_eV": -5.18, "lower_mark_eV": -6.3, "upper_mark_eV": -3.0}, "W 5d": {"electrons_per_atom": 3.1, "centre_eV": -5.08, "lower_mark_eV": -6.8, "upper_mark_eV": -2.5}, "O 2p": {"electrons_per_atom": 5.0, "centre_eV": -3.43, "lower_mark_eV": -6.4, "upper_mark_eV": -1.2}}, "shares_within_0.3_eV_of_the_valence_band_top_percent": {"O 2p": 62, "Ag 4d": 29, "Zn 3d": 2, "W 5d": 2, "the rest": 4}, "shares_within_0.3_eV_of_the_conduction_band_bottom_percent": {"O 2p": 50, "Ag 4d": 40, "W 5d": 4, "Zn 3d": 1, "the rest": 5}, "shares_of_the_highest_filled_state_percent": {"O 2p": 66, "Ag 4d": 27, "Zn 3d": 2, "W 5d": 2, "the rest": 3}, "shares_of_the_lowest_empty_state_percent": {"O 2p": 48, "Ag 4d": 41, "W 5d": 4, "Zn 3d": 1, "the rest": 6}}, "structure": {"cell": {"a": 5.056, "b": 5.479, "c": 5.577, "alpha": 115.8, "beta": 115.7, "gamma": 89.36}, "sites": [["Ag", "1a", 0, 0, 0], ["Zn", "1a", 0.1709, 0.6865, 0.4522], ["Zn", "1a", 0.783, 0.1769, 0.4634], ["W", "1a", 0.4874, 0.4973, 0.9928], ["O", "1a", 0.1687, 0.2158, 0.8346], ["O", "1a", 0.2528, 0.7138, 0.8367], ["O", "1a", 0.4952, 0.6955, 0.369], ["O", "1a", 0.5648, 0.3355, 0.6704], ["O", "1a", 0.8174, 0.3347, 0.2106], ["O", "1a", 0.8599, 0.8263, 0.2116]], "relaxed_in": "r²SCAN", "starting_structure": "a calculated one from the Materials Project"}, "ground_state": {"method": "r²SCAN", "program": "our DFT code", "energy_above_hull_meV_per_atom": 92, "magnetic_order": "antiferromagnetic"}, "notes_on_the_results": {"notes": ["The remaining notes are on the crystal's structure and ground state.", "Without a U, the gap in r²SCAN of a compound with moments on an open d shell can be several times too narrow."]}, "run_times": {"this_property": ["Our DFT code, r²SCAN single point with density of states (20 atoms, 144 k-points, 924-point k-mesh for the density of states, spin-polarised): 6.5 min on 16 vCPUs (Intel Xeon)."]}}